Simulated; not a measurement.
{"series": "A molecule breaks one of a surface atom's bonds (the etchant: H₂O; the surface: Si(110), with one H on each top Si atom; the site: 1; the bond: to *SiH (a chain bond); the atom's end groups: (OH)₂; the atom's bonds to the solid: 2; the earlier steps: 1 × H₂O)", "what_changes": "the proton's relay", "about": "These values are gathered from the members' own records, and the series may have further members that aren't given here. A pair of members is compared in the methods that have both. The methods disagree on it if two put it in opposite orders, each by more than any stated margin, and it's otherwise too close to tell if one is within that margin. Signs are counted likewise. A percentage is null where the mean size is within the margin. Agreement between methods doesn't show that they're right.", "quantities": [{"quantity": "the barrier from the lowest earlier minimum on the surface to the saddle, in eV", "methods_and_checks": ["Plane-wave PAW DFT on slabs in VASP 6.6.1, with no zero-point terms. A learned potential proposed the structures, r²SCAN+rVV10 converged them, and any other method is a single point on those. Where 17 saddles from the same search were set against experiments, mostly for small molecules on silicon and metals, r²SCAN+rVV10's energy from the gas was off by 0.38 eV on average (70% of their mean size), and too low in 16. Against seven measured activation energies of eliminations from silanes, halodisilanes and germanes in the gas, r²SCAN+rVV10 with zero-point terms was off by 0.18 eV on average (8%), and missed our mark on the changes between like reactions (0.28 eV off, or about 100% of their mean size). On those molecules ωB97M-V (7%) and CCSD(T) (5%) met our marks. The highest step of one atom's removal didn't predict the measured activation energies of eight whole etches of Si and SiO₂, and missed our mark. Three of those, all by halogens or their atoms, had a stage for which no path to a stable product was found, and the other five were off by 0.8 eV on average (about 80%). These checks, and any counts of repeated searches, are from calculations in our DFT code, another code. The quickest 26 of 28 steps that were searched afresh in both codes had the same sort of outcome, though in one a search found only a part of the path. Their r²SCAN+rVV10 barriers and other energies differed by a mean 0.018 eV (under 2%), and by at most 0.05 eV but for two reaction energies (0.13 and 0.28 eV), whose searches probably found different products. The other 2 weren't compared. RPBE has no dispersion term, so can put a state that dispersion binds, as it does a large adsorbed molecule, far too high. The methods' agreement is therefore also counted without it. A value “on a cluster” is a hybrid's on the slab, corrected to the named method on a cluster that is cut from it, and so isn't independent of that hybrid's."], "members": [{"member": "H₂O", "note": "Earlier steps pressed their atoms into a tight place, and the value includes the relief of any strain there.", "r²SCAN+rVV10": 1.86, "CCSD(T) on a cluster": 2.15, "HSE06-D3(BJ)": 1.96, "rev-vdW-DF2": 1.85, "RPBE": 2.33, "ωB97M-V on a cluster": 2.0}, {"member": "NH₃", "note": "Other bonds changed too, so its value isn't this step's. Its path starts after some of the surface's atoms have changed their bonds, whose barrier wasn't calculated. Earlier steps pressed their atoms into a tight place, and the value includes the relief of any strain there."}, {"member": "none", "note": "Earlier steps pressed their atoms into a tight place, and the value includes the relief of any strain there.", "r²SCAN+rVV10": 1.63, "CCSD(T) on a cluster": 1.91, "HSE06-D3(BJ)": 1.77, "rev-vdW-DF2": 1.63, "RPBE": 1.89, "ωB97M-V on a cluster": 1.8}], "agreement": {"margin": 0.03, "all methods but CCSD(T) on a cluster and RPBE and ωB97M-V on a cluster": {"on_each_member's_sign": {"agree": 2, "disagree": 0}, "on_each_pair's_order": {"agree": 1, "disagree": 0}}, "all methods": {"on_each_member's_sign": {"agree": 2, "disagree": 0}, "on_each_pair's_order": {"agree": 1, "disagree": 0}}, "HSE06-D3(BJ) against r²SCAN+rVV10": {"on_each_member's_sign": {"agree": 2, "disagree": 0}, "on_each_pair's_order": {"agree": 1, "disagree": 0}, "mean_difference": 0.12, "mean_absolute_difference_as_percent_of_the_mean_size": 6.9, "mean_absolute_difference_in_changes_between_members_as_percent_of_their_mean_size": 17.4}, "rev-vdW-DF2 against r²SCAN+rVV10": {"on_each_member's_sign": {"agree": 2, "disagree": 0}, "on_each_pair's_order": {"agree": 1, "disagree": 0}, "mean_difference": -0.005, "mean_absolute_difference_as_percent_of_the_mean_size": 0.3, "mean_absolute_difference_in_changes_between_members_as_percent_of_their_mean_size": 4.3}, "CCSD(T) on a cluster against r²SCAN+rVV10": {"on_each_member's_sign": {"agree": 2, "disagree": 0}, "on_each_pair's_order": {"agree": 1, "disagree": 0}, "mean_difference": 0.285, "mean_absolute_difference_as_percent_of_the_mean_size": 16.3, "mean_absolute_difference_in_changes_between_members_as_percent_of_their_mean_size": 4.3}, "RPBE against r²SCAN+rVV10": {"on_each_member's_sign": {"agree": 2, "disagree": 0}, "on_each_pair's_order": {"agree": 1, "disagree": 0}, "mean_difference": 0.365, "mean_absolute_difference_as_percent_of_the_mean_size": 20.9, "mean_absolute_difference_in_changes_between_members_as_percent_of_their_mean_size": 91.3}, "ωB97M-V on a cluster against r²SCAN+rVV10": {"on_each_member's_sign": {"agree": 2, "disagree": 0}, "on_each_pair's_order": {"agree": 1, "disagree": 0}, "mean_difference": 0.155, "mean_absolute_difference_as_percent_of_the_mean_size": 8.9, "mean_absolute_difference_in_changes_between_members_as_percent_of_their_mean_size": 13.0}}}, {"quantity": "the largest rise on the whole way from the reactants to the products, any desorption included, in eV", "methods_and_checks": ["Plane-wave PAW DFT on slabs in VASP 6.6.1, with no zero-point terms. A learned potential proposed the structures, r²SCAN+rVV10 converged them, and any other method is a single point on those. Where 17 saddles from the same search were set against experiments, mostly for small molecules on silicon and metals, r²SCAN+rVV10's energy from the gas was off by 0.38 eV on average (70% of their mean size), and too low in 16. Against seven measured activation energies of eliminations from silanes, halodisilanes and germanes in the gas, r²SCAN+rVV10 with zero-point terms was off by 0.18 eV on average (8%), and missed our mark on the changes between like reactions (0.28 eV off, or about 100% of their mean size). On those molecules ωB97M-V (7%) and CCSD(T) (5%) met our marks. The highest step of one atom's removal didn't predict the measured activation energies of eight whole etches of Si and SiO₂, and missed our mark. Three of those, all by halogens or their atoms, had a stage for which no path to a stable product was found, and the other five were off by 0.8 eV on average (about 80%). These checks, and any counts of repeated searches, are from calculations in our DFT code, another code. The quickest 26 of 28 steps that were searched afresh in both codes had the same sort of outcome, though in one a search found only a part of the path. Their r²SCAN+rVV10 barriers and other energies differed by a mean 0.018 eV (under 2%), and by at most 0.05 eV but for two reaction energies (0.13 and 0.28 eV), whose searches probably found different products. The other 2 weren't compared. RPBE has no dispersion term, so can put a state that dispersion binds, as it does a large adsorbed molecule, far too high. The methods' agreement is therefore also counted without it. A value “on a cluster” is a hybrid's on the slab, corrected to the named method on a cluster that is cut from it, and so isn't independent of that hybrid's."], "members": [{"member": "H₂O", "note": "Earlier steps pressed their atoms into a tight place, and the value includes the relief of any strain there.", "r²SCAN+rVV10": 1.86, "CCSD(T) on a cluster": 2.15, "HSE06-D3(BJ)": 1.96, "rev-vdW-DF2": 1.85, "RPBE": 2.33, "ωB97M-V on a cluster": 2.0}, {"member": "NH₃", "note": "Other bonds changed too, so its value isn't this step's. Its path starts after some of the surface's atoms have changed their bonds, whose barrier wasn't calculated. Earlier steps pressed their atoms into a tight place, and the value includes the relief of any strain there."}, {"member": "none", "note": "Earlier steps pressed their atoms into a tight place, and the value includes the relief of any strain there.", "r²SCAN+rVV10": 1.63, "CCSD(T) on a cluster": 1.91, "HSE06-D3(BJ)": 1.77, "rev-vdW-DF2": 1.63, "RPBE": 1.89, "ωB97M-V on a cluster": 1.8}], "agreement": {"margin": 0.03, "all methods but CCSD(T) on a cluster and RPBE and ωB97M-V on a cluster": {"on_each_member's_sign": {"agree": 2, "disagree": 0}, "on_each_pair's_order": {"agree": 1, "disagree": 0}}, "all methods": {"on_each_member's_sign": {"agree": 2, "disagree": 0}, "on_each_pair's_order": {"agree": 1, "disagree": 0}}, "HSE06-D3(BJ) against r²SCAN+rVV10": {"on_each_member's_sign": {"agree": 2, "disagree": 0}, "on_each_pair's_order": {"agree": 1, "disagree": 0}, "mean_difference": 0.12, "mean_absolute_difference_as_percent_of_the_mean_size": 6.9, "mean_absolute_difference_in_changes_between_members_as_percent_of_their_mean_size": 17.4}, "rev-vdW-DF2 against r²SCAN+rVV10": {"on_each_member's_sign": {"agree": 2, "disagree": 0}, "on_each_pair's_order": {"agree": 1, "disagree": 0}, "mean_difference": -0.005, "mean_absolute_difference_as_percent_of_the_mean_size": 0.3, "mean_absolute_difference_in_changes_between_members_as_percent_of_their_mean_size": 4.3}, "CCSD(T) on a cluster against r²SCAN+rVV10": {"on_each_member's_sign": {"agree": 2, "disagree": 0}, "on_each_pair's_order": {"agree": 1, "disagree": 0}, "mean_difference": 0.285, "mean_absolute_difference_as_percent_of_the_mean_size": 16.3, "mean_absolute_difference_in_changes_between_members_as_percent_of_their_mean_size": 4.3}, "RPBE against r²SCAN+rVV10": {"on_each_member's_sign": {"agree": 2, "disagree": 0}, "on_each_pair's_order": {"agree": 1, "disagree": 0}, "mean_difference": 0.365, "mean_absolute_difference_as_percent_of_the_mean_size": 20.9, "mean_absolute_difference_in_changes_between_members_as_percent_of_their_mean_size": 91.3}, "ωB97M-V on a cluster against r²SCAN+rVV10": {"on_each_member's_sign": {"agree": 2, "disagree": 0}, "on_each_pair's_order": {"agree": 1, "disagree": 0}, "mean_difference": 0.155, "mean_absolute_difference_as_percent_of_the_mean_size": 8.9, "mean_absolute_difference_in_changes_between_members_as_percent_of_their_mean_size": 13.0}}}, {"quantity": "the saddle's energy from the gas, in eV", "methods_and_checks": ["Plane-wave PAW DFT on slabs in VASP 6.6.1, with no zero-point terms. A learned potential proposed the structures, r²SCAN+rVV10 converged them, and any other method is a single point on those. Where 17 saddles from the same search were set against experiments, mostly for small molecules on silicon and metals, r²SCAN+rVV10's energy from the gas was off by 0.38 eV on average (70% of their mean size), and too low in 16. Against seven measured activation energies of eliminations from silanes, halodisilanes and germanes in the gas, r²SCAN+rVV10 with zero-point terms was off by 0.18 eV on average (8%), and missed our mark on the changes between like reactions (0.28 eV off, or about 100% of their mean size). On those molecules ωB97M-V (7%) and CCSD(T) (5%) met our marks. The highest step of one atom's removal didn't predict the measured activation energies of eight whole etches of Si and SiO₂, and missed our mark. Three of those, all by halogens or their atoms, had a stage for which no path to a stable product was found, and the other five were off by 0.8 eV on average (about 80%). These checks, and any counts of repeated searches, are from calculations in our DFT code, another code. The quickest 26 of 28 steps that were searched afresh in both codes had the same sort of outcome, though in one a search found only a part of the path. Their r²SCAN+rVV10 barriers and other energies differed by a mean 0.018 eV (under 2%), and by at most 0.05 eV but for two reaction energies (0.13 and 0.28 eV), whose searches probably found different products. The other 2 weren't compared. RPBE has no dispersion term, so can put a state that dispersion binds, as it does a large adsorbed molecule, far too high. The methods' agreement is therefore also counted without it. A value “on a cluster” is a hybrid's on the slab, corrected to the named method on a cluster that is cut from it, and so isn't independent of that hybrid's."], "members": [{"member": "H₂O", "note": "Earlier steps pressed their atoms into a tight place, and the value includes the relief of any strain there.", "r²SCAN+rVV10": 0.84, "CCSD(T) on a cluster": 1.29, "HSE06-D3(BJ)": 1.0, "rev-vdW-DF2": 0.88, "RPBE": 1.91, "ωB97M-V on a cluster": 1.11}, {"member": "NH₃", "note": "Its own record lists a doubt. Its path starts after some of the surface's atoms have changed their bonds, whose barrier wasn't calculated. Earlier steps pressed their atoms into a tight place, and the value includes the relief of any strain there.", "r²SCAN+rVV10": 0.4, "rev-vdW-DF2": 0.43, "RPBE": 1.45, "ωB97M-V on a cluster": 0.55}, {"member": "none", "note": "Earlier steps pressed their atoms into a tight place, and the value includes the relief of any strain there.", "r²SCAN+rVV10": 1.14, "CCSD(T) on a cluster": 1.49, "HSE06-D3(BJ)": 1.31, "rev-vdW-DF2": 1.17, "RPBE": 1.69, "ωB97M-V on a cluster": 1.37}]}, {"quantity": "the adsorption energy, in eV", "methods_and_checks": ["Plane-wave PAW DFT on slabs in VASP 6.6.1, with no zero-point terms. A learned potential proposed the structures, r²SCAN+rVV10 converged them, and any other method is a single point on those. Where 17 saddles from the same search were set against experiments, mostly for small molecules on silicon and metals, r²SCAN+rVV10's energy from the gas was off by 0.38 eV on average (70% of their mean size), and too low in 16. Against seven measured activation energies of eliminations from silanes, halodisilanes and germanes in the gas, r²SCAN+rVV10 with zero-point terms was off by 0.18 eV on average (8%), and missed our mark on the changes between like reactions (0.28 eV off, or about 100% of their mean size). On those molecules ωB97M-V (7%) and CCSD(T) (5%) met our marks. The highest step of one atom's removal didn't predict the measured activation energies of eight whole etches of Si and SiO₂, and missed our mark. Three of those, all by halogens or their atoms, had a stage for which no path to a stable product was found, and the other five were off by 0.8 eV on average (about 80%). These checks, and any counts of repeated searches, are from calculations in our DFT code, another code. The quickest 26 of 28 steps that were searched afresh in both codes had the same sort of outcome, though in one a search found only a part of the path. Their r²SCAN+rVV10 barriers and other energies differed by a mean 0.018 eV (under 2%), and by at most 0.05 eV but for two reaction energies (0.13 and 0.28 eV), whose searches probably found different products. The other 2 weren't compared. RPBE has no dispersion term, so can put a state that dispersion binds, as it does a large adsorbed molecule, far too high. The methods' agreement is therefore also counted without it. A value “on a cluster” is a hybrid's on the slab, corrected to the named method on a cluster that is cut from it, and so isn't independent of that hybrid's."], "members": [{"member": "H₂O", "note": "Earlier steps pressed their atoms into a tight place, and the value includes the relief of any strain there.", "r²SCAN+rVV10": -1.02, "CCSD(T) on a cluster": -0.86, "HSE06-D3(BJ)": -0.96, "rev-vdW-DF2": -0.96, "RPBE": -0.41, "ωB97M-V on a cluster": -0.89}, {"member": "NH₃", "note": "Its own record lists a doubt. Its path starts after some of the surface's atoms have changed their bonds, whose barrier wasn't calculated. Earlier steps pressed their atoms into a tight place, and the value includes the relief of any strain there.", "r²SCAN+rVV10": -1.01, "HSE06-D3(BJ)": -0.97, "rev-vdW-DF2": -0.97, "RPBE": -0.43, "ωB97M-V on a cluster": -0.89}, {"member": "none", "note": "Earlier steps pressed their atoms into a tight place, and the value includes the relief of any strain there.", "r²SCAN+rVV10": -0.49, "CCSD(T) on a cluster": -0.42, "HSE06-D3(BJ)": -0.46, "RPBE": -0.2, "ωB97M-V on a cluster": -0.44}]}, {"quantity": "the reaction energy, in eV", "methods_and_checks": ["Plane-wave PAW DFT on slabs in VASP 6.6.1, with no zero-point terms. A learned potential proposed the structures, r²SCAN+rVV10 converged them, and any other method is a single point on those. Where 17 saddles from the same search were set against experiments, mostly for small molecules on silicon and metals, r²SCAN+rVV10's energy from the gas was off by 0.38 eV on average (70% of their mean size), and too low in 16. Against seven measured activation energies of eliminations from silanes, halodisilanes and germanes in the gas, r²SCAN+rVV10 with zero-point terms was off by 0.18 eV on average (8%), and missed our mark on the changes between like reactions (0.28 eV off, or about 100% of their mean size). On those molecules ωB97M-V (7%) and CCSD(T) (5%) met our marks. The highest step of one atom's removal didn't predict the measured activation energies of eight whole etches of Si and SiO₂, and missed our mark. Three of those, all by halogens or their atoms, had a stage for which no path to a stable product was found, and the other five were off by 0.8 eV on average (about 80%). These checks, and any counts of repeated searches, are from calculations in our DFT code, another code. The quickest 26 of 28 steps that were searched afresh in both codes had the same sort of outcome, though in one a search found only a part of the path. Their r²SCAN+rVV10 barriers and other energies differed by a mean 0.018 eV (under 2%), and by at most 0.05 eV but for two reaction energies (0.13 and 0.28 eV), whose searches probably found different products. The other 2 weren't compared. RPBE has no dispersion term, so can put a state that dispersion binds, as it does a large adsorbed molecule, far too high. The methods' agreement is therefore also counted without it. A value “on a cluster” is a hybrid's on the slab, corrected to the named method on a cluster that is cut from it, and so isn't independent of that hybrid's. A relay comes back unchanged, so it can't change this energy. Any differences here only show which forms of the surface and the product each case's search found."], "members": [{"member": "H₂O", "note": "Earlier steps pressed their atoms into a tight place, and the value includes the relief of any strain there.", "r²SCAN+rVV10": -0.34, "CCSD(T) on a cluster": -0.38, "HSE06-D3(BJ)": -0.19, "rev-vdW-DF2": -0.21, "RPBE": 0.44, "ωB97M-V on a cluster": -0.44}, {"member": "NH₃", "note": "Its own record lists a doubt. Its path starts after some of the surface's atoms have changed their bonds, whose barrier wasn't calculated. Earlier steps pressed their atoms into a tight place, and the value includes the relief of any strain there.", "r²SCAN+rVV10": -0.34, "HSE06-D3(BJ)": -0.19, "rev-vdW-DF2": -0.21, "RPBE": 0.44, "ωB97M-V on a cluster": -0.5}, {"member": "none", "note": "Earlier steps pressed their atoms into a tight place, and the value includes the relief of any strain there.", "r²SCAN+rVV10": -0.34, "CCSD(T) on a cluster": -0.41, "HSE06-D3(BJ)": -0.19, "rev-vdW-DF2": -0.21, "RPBE": 0.44, "ωB97M-V on a cluster": -0.48}], "agreement": {"margin": 0.03, "all methods but CCSD(T) on a cluster and RPBE and ωB97M-V on a cluster": {"on_each_member's_sign": {"agree": 3, "disagree": 0}, "on_each_pair's_order": {"agree": 0, "disagree": 0, "too_close_to_tell": 3}}, "all methods": {"on_each_member's_sign": {"agree": 0, "disagree": 3}, "on_each_pair's_order": {"agree": 0, "disagree": 0, "too_close_to_tell": 3}}, "HSE06-D3(BJ) against r²SCAN+rVV10": {"on_each_member's_sign": {"agree": 3, "disagree": 0}, "on_each_pair's_order": {"agree": 0, "disagree": 0, "too_close_to_tell": 3}, "mean_difference": 0.15, "mean_absolute_difference_as_percent_of_the_mean_size": 44.1, "mean_absolute_difference_in_changes_between_members_as_percent_of_their_mean_size": null}, "rev-vdW-DF2 against r²SCAN+rVV10": {"on_each_member's_sign": {"agree": 3, "disagree": 0}, "on_each_pair's_order": {"agree": 0, "disagree": 0, "too_close_to_tell": 3}, "mean_difference": 0.13, "mean_absolute_difference_as_percent_of_the_mean_size": 38.2, "mean_absolute_difference_in_changes_between_members_as_percent_of_their_mean_size": null}, "RPBE against r²SCAN+rVV10": {"on_each_member's_sign": {"agree": 0, "disagree": 3}, "on_each_pair's_order": {"agree": 0, "disagree": 0, "too_close_to_tell": 3}, "mean_difference": 0.78, "mean_absolute_difference_as_percent_of_the_mean_size": 229.4, "mean_absolute_difference_in_changes_between_members_as_percent_of_their_mean_size": null}, "ωB97M-V on a cluster against r²SCAN+rVV10": {"on_each_member's_sign": {"agree": 3, "disagree": 0}, "on_each_pair's_order": {"agree": 0, "disagree": 0, "too_close_to_tell": 3}, "mean_difference": -0.133, "mean_absolute_difference_as_percent_of_the_mean_size": 39.2, "mean_absolute_difference_in_changes_between_members_as_percent_of_their_mean_size": null}, "CCSD(T) on a cluster against r²SCAN+rVV10": {"on_each_member's_sign": {"agree": 2, "disagree": 0}, "on_each_pair's_order": {"agree": 0, "disagree": 0, "too_close_to_tell": 1}, "mean_difference": -0.055, "mean_absolute_difference_as_percent_of_the_mean_size": 16.2, "mean_absolute_difference_in_changes_between_members_as_percent_of_their_mean_size": null}}}]}